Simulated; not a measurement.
{"formula": "MgCdZn2Se4", "space_group": "I-42m", "property": "point defect", "of": {"defect": "Cd vacancy"}, "method": {"name": "HSE06 supercell at one k-point, with the atoms held where r²SCAN+rVV10 left them after a search in PBEsol, and corrected for its size", "program": "VASP 6.6.1, with our DFT code for the band gap and the permittivities, and pydefect 0.10.1 for the correction", "known_error": "This sort of defect wasn't checked systematically, but donors' levels deeper than 0.1 eV were 0.3 eV from measured ones on average, and anion vacancies' 0.5 eV; it binds localised holes less deeply than our study in r²SCAN, by up to 2 eV in the widest gaps."}, "notes": ["Charges from +4 to −2 were calculated, in a supercell of 48 atoms whose images lie 10.9 Å apart. There, at one mean-value k-point, away from Γ, VASP relaxed 37 defect structures with PBEsol, and then, with r²SCAN+rVV10, the best at each charge that the defect held. A relaxation stops, often at its first step in the second functional, once it is predicted to gain under 4 meV more in the first or 8 meV in the second, and that gain is counted. One that runs out of steps may have up to 50 meV left. The size correction (after Kumagai and Oba) uses a static permittivity of 8.7 to 8.8 by axis.", "VASP then ran HSE06 on six of the defect's structures and on the perfect cell, with the atoms held. Those are the states that were stable in r²SCAN or might become so, and the hybrid hasn't tested any other charge. The valence-band top is the perfect cell's highest level, moved by r²SCAN's step from its k-point to the true top, and the gap of 2.4 eV is HSE06's by our DFT code.", "At a charge of 0 or above, the vacancy's holes can bond the anions around it in many ways. So further starting structures brought those anions together, or moved one towards the empty site. The most promising new structures, if any, were also relaxed in r²SCAN+rVV10, and count where it finds them clearly lower. A still lower one isn't ruled out.", "The remaining notes are on the crystal's structure and ground state.", "The gap in r²SCAN+rVV10 is typically 20 to 30% too narrow, by our tests."], "caution": "Some of these results are doubtful; see the notes after them.", "values": {"host_band_gap_eV": 2.43, "stable_charges": [2, 0, -2], "further_charges_may_be_stable": true, "transition_levels": [{"charges": "+2/0", "above_valence_band_eV": 0.52, "below_conduction_band_eV": 1.91}, {"charges": "0/-2", "above_valence_band_eV": 0.99, "below_conduction_band_eV": 1.44}]}, "structure": {"cell": {"a": 5.795, "c": 11.774}, "sites": [["Mg", "2a", 0, 0, 0], ["Cd", "2b", 0, 0, 0.5], ["Zn", "4d", 0, 0.5, 0.25], ["Se", "8i", 0.2438, 0.2438, 0.1343]], "relaxed_in": "r²SCAN+rVV10", "starting_structure": "a calculated one from the Alexandria database"}, "ground_state": {"method": "r²SCAN+rVV10", "program": "our DFT code", "energy_above_hull_meV_per_atom": 22, "magnetic_order": "none"}, "notes_on_the_results": {"notes": ["As the Fermi level rises through the gap, the defect's charge goes from +2 to 0, then −2. (+2/0) lies 0.52 eV above the valence-band top and 1.91 eV below the conduction-band bottom. It takes more than one electron at once (negative U), and there the charge +1 lies 0.29 eV higher. (0/−2) lies 0.99 eV above the valence-band top and 1.44 eV below the conduction-band bottom. It takes more than one electron at once, but there the charge −1 lies 0.05 eV higher, so near that a negative U isn't shown.", "Counting from the valence-band top, the study from r²SCAN+rVV10's energies, in the same gap, has (+2/−1) unsettled at 0.43 eV; (−1/−2) at 1.27 eV. That study's energy at a charge of −1 isn't plain r²SCAN's, whose self-interaction tends to spread a carrier. The trapped hole's energy is taken from its orbital, as calculated in the same structure without that carrier.", "At a charge of −2, its 4 nearest Se (at first 2.63 Å away) move about 0.25 Å inwards. At a charge of 0, one Se atom nearby moves 1.0 Å towards the site, and then has 1 Se at 2.42 Å, 1 Zn at 2.50 Å and 1 Mg at 2.59 Å, while one other Se atom moves 0.9 Å towards the site. At a charge of +2, one Se atom nearby moves 3.3 Å, into the empty site, and then has 3 Se at 2.54 to 2.67 Å.", "With self-interaction taken out, the study in r²SCAN traps a hole 1.27 eV from the valence-band top, at a charge of −1. Methods can differ by half an eV or more on such a carrier, even on one structure.", "At a charge of +2 it has in effect become Se on Cd's site beside a vacancy of Se. No barrier to that change was calculated, so a plain vacancy may persist, with other levels. Only the nearest neighbours are listed, so longer bonds may be left out.", "HSE06 often makes so wide a gap too narrow, by a few tenths of an eV or, in the widest, by over 2 eV, so levels may lie further from one edge or both than is given, and one just inside the true gap may be missed."]}, "run_times": {"this_property": ["Our DFT code, r²SCAN single point, 2 runs (8 atoms): 9 s (75 k-points) and 13 s (200 k-points) on 4 vCPUs (AMD EPYC).", "Our DFT code, r²SCAN single point with band energies, 2 runs (8 atoms, 75 k-points): 9 s (bands at 3 k-points) and 21 s (bands at 49 k-points) on 4 vCPUs (AMD EPYC).", "Our DFT code, HSE06 single point with band energies (8 atoms, 75 k-points, bands at 1 k-point): 51 s on 16 vCPUs (AMD EPYC).", "Our DFT code, r²SCAN single point with band energies (8 atoms, 5×5×5 k-mesh, bands at 4 k-points): 11 s on 4 vCPUs (AMD EPYC).", "Our DFT code, r²SCAN DFPT Γ-point phonons, permittivity and Born charges with their ground state (8 atoms, 75 k-points, 6×6×6 k-mesh for the density and further k-points of its own for the field's response): 40 s on 16 vCPUs (AMD EPYC).", "pydefect, finite-size charge corrections, 49 runs: 1 to 4 s each on 4 vCPUs (AMD EPYC), summing to 2.0 min.", "Its runs, timed or not, include those on the perfect crystal, and the semilocal search for the defect's structures."]}}